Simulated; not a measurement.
{"formula": "Li4Fe2Ti3V3O16", "space_group": "P1", "property": "magnetic ground state among collinear orders", "method": {"name": "r²SCAN+U (U = 2.5 eV on Fe, 1.4 eV on Ti and 1 eV on V)", "program": "dft", "known_error": "On oxides and halides with a U in our tests, it told rightly whether a magnet has a net moment or is an antiferromagnet in 158 of 184, missed measured ordered moments by 0.3 μB on average, and gave an order to 10 of 11 that really have none. Its competing phases and elements may have used any of our builds. Put on one zero, their energies agreed within 0.13 meV per atom in nine of ten, but about one magnetic run in fifty ended in another state."}, "notes": ["The moments are spins alone, and a site's is that within a sphere whose radius is about 0.4 of its atom's shortest bond.", "A label such as Fe1 counts that element's sites, in the structure's order.", "In our tests on oxides, the gap in r²SCAN with a U missed measured ones by 0.5 eV on average, and was about as often too wide as too narrow."], "caution": "Some of these results are doubtful; see the notes after them.", "structure": {"cell": {"a": 5.827, "b": 5.863, "c": 9.529, "alpha": 89.83, "beta": 90.05, "gamma": 119.71}, "sites": [["Li", "1a", 0, 0, 0], ["Li", "1a", 0.0098, 0.0135, 0.5037], ["Li", "1a", 0.3348, 0.6718, 0.4005], ["Li", "1a", 0.6707, 0.3474, 0.9012], ["Fe", "1a", 0.338, 0.6767, 1.0004], ["Fe", "1a", 0.6779, 0.3523, 0.5008], ["Ti", "1a", 0.1697, 0.3502, 0.7296], ["Ti", "1a", 0.3437, 0.1796, 0.2239], ["Ti", "1a", 0.8351, 0.1793, 0.2233], ["V", "1a", 0.1947, 0.8517, 0.7177], ["V", "1a", 0.6614, 0.8397, 0.7136], ["V", "1a", 0.8331, 0.667, 0.2158], ["O", "1a", 0.0068, 0.0138, 0.3192], ["O", "1a", 0.0107, 0.0124, 0.816], ["O", "1a", 0.0393, 0.5272, 0.8419], ["O", "1a", 0.1644, 0.3301, 0.1063], ["O", "1a", 0.1646, 0.8419, 0.1082], ["O", "1a", 0.3226, 0.6618, 0.605], ["O", "1a", 0.3356, 0.1723, 0.6084], ["O", "1a", 0.479, 0.9746, 0.841], ["O", "1a", 0.4846, 0.5297, 0.8422], ["O", "1a", 0.5168, 0.4827, 0.3431], ["O", "1a", 0.5205, 0.0408, 0.3402], ["O", "1a", 0.6598, 0.3214, 0.1074], ["O", "1a", 0.6769, 0.8427, 0.1075], ["O", "1a", 0.8377, 0.1702, 0.6083], ["O", "1a", 0.849, 0.6901, 0.6102], ["O", "1a", 0.9651, 0.4822, 0.3427]], "relaxed_in": "r²SCAN+U (U = 2.5 eV on Fe, 1.4 eV on Ti and 1 eV on V)", "starting_structure": "a calculated one from the Materials Project"}, "values": {"magnetic_order": "ferrimagnetic", "kind_of_order_is_decided_in_this_method": false, "net_moment_μB_per_formula_unit": 5.0, "magnetisation_T": 0.21, "site_moments_μB": {"Fe1": 3.98, "Fe2": 3.99, "V1": -0.94, "V2": -1.29, "V3": -1.42, "O3": 0.08, "O4": 0.09, "O5": 0.11, "O7": 0.1, "O8": 0.12, "O9": 0.09, "O10": 0.09, "O11": 0.08, "O13": 0.11, "O14": 0.11, "O15": 0.12, "O16": 0.09}, "list_of_orders": [{"order": "the ground state's order (spins opposed in none of the V1–V2 pairs at 2.76 Å, none at 3.08 Å, all of the Fe1–V1 pairs at 3.13 Å, all of the Fe2–V3 pairs at 3.15 Å and all of the Fe2–V2 pairs at 3.55 Å)", "energy_meV_per_magnetic_atom": -36}, {"order": "spins opposed in none of the V1–V2 pairs at 2.76 Å, none at 3.08 Å, all of the Fe1–V1 pairs at 3.13 Å, all of the Fe2–V3 pairs at 3.15 Å and none of the Fe2–V2 pairs at 3.55 Å", "energy_meV_per_magnetic_atom": -35}, {"order": "spins opposed in none of the V1–V2 pairs at 2.76 Å, all at 3.08 Å, all of the Fe1–V1 pairs at 3.13 Å, all of the Fe2–V3 pairs at 3.15 Å and all of the Fe2–V2 pairs at 3.55 Å", "energy_meV_per_magnetic_atom": -32}, {"order": "spins opposed in all of the V1–V2 pairs at 2.76 Å, none at 3.08 Å, none of the Fe1–V1 pairs at 3.13 Å, all of the Fe2–V3 pairs at 3.15 Å and all of the Fe2–V2 pairs at 3.55 Å", "energy_meV_per_magnetic_atom": -3.5}, {"order": "parallel spins", "energy_meV_per_magnetic_atom": 0}]}, "ground_state": {"method": "r²SCAN+U", "program": "dft", "energy_above_hull_meV_per_atom": 37}, "notes_on_the_results": {"notes": ["By their coarse meshes of k-points, the list's energies can be several meV off.", "The crystal's structure is within 0.1 Å of space group Cm.", "The magnetic order is undecided, since the lowest states are too close to rank with confidence. One of them has opposed spins and no net moment, and the values are for another. Spins are parallel out to 3.07 Å, and opposed in all of the Fe1–V1 pairs at 3.14 Å and in all of the Fe2–V3 pairs at 3.15 Å.", "This is the lowest state found from 65 collinear starts. The list's distances and energies, per Fe or V atom, are from rougher runs with fewer k-points, on the structure relaxed from parallel spins. With the two compared states relaxed and with the full k-points, this state lies 40 meV per Fe or V atom below parallel spins. The list leaves out further states, from −32 up.", "The electrons with a U may settle in several states, and this is the lowest that a search found in this cell."]}}